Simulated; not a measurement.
{"formula": "TiRh", "space_group": "P4/mmm", "property": "relaxed structure and ground state", "method": {"name": "RPBE", "program": "dft", "in_general": "The crystal is relaxed with density functional theory in a plane-wave PAW code, using RPBE, a GGA functional, with spin. DFT starts from a learned potential's guess (PET-MAD or PET-OMat) where that lies near the starting structure, and from the starting structure too where the guess goes far. A few collinear magnetic orders are tried wherever a moment survives, and the relaxation keeps the starting symmetry unless such an order lowers it. All this is at 0 K, for perfectly ordered crystals, without zero-point energy, spin–orbit coupling, a Hubbard U or long-range dispersion forces."}, "values": {"volume_Å3_per_atom": 15.31, "density_g_per_cm3": 8.18, "formation_energy_eV_per_atom": -0.73, "band_gap_eV": 0.0, "magnetic_order": "none"}, "structure": {"cell": {"a": 2.989, "c": 3.426}, "sites": [["Ti", "1a", 0, 0, 0], ["Rh", "1d", 0.5, 0.5, 0.5]], "relaxed_in": "RPBE", "starting_structure": "a calculated one from the Materials Project", "before_relaxation": {"space_group": "P4/mmm", "cell": {"a": 2.941, "c": 3.411}, "sites": [["Ti", "1a", 0, 0, 0], ["Rh", "1d", 0.5, 0.5, 0.5]]}}, "notes_on_the_results": {"notes": ["Relaxed TiRh: space group P4/mmm, 2 atoms in the primitive cell, 15.31 Å³ per atom, 8.18 g/cm³", "Neighbours: Ti has 8 Rh at 2.72 Å and 6 Ti (4 at 2.99 and 2 at 3.43 Å). Rh has 8 Ti at 2.72 Å and 4 Rh at 2.99 Å.", "Formation energy: −0.730 eV per atom, from hcp Ti (space group P6_3/mmc) and fcc Rh (space group Fm-3m).", "Magnetism: no moments. No lower state came from starting with parallel or opposed spins.", "Band gap (RPBE): none, so it is a metal. The density of states at the Fermi level, averaged over about 0.1 eV, is 1.39 per eV per atom."]}, "run_times": {"this_calculation": ["RPBE single point, 14 runs: from 3 s (2 atoms, 1,728 k-points, spin-polarised, light settings) to 7 s (4 atoms, 864 k-points, spin-polarised, light settings) on 4 vCPUs, summing to 75 s.", "RPBE relaxation, 2 runs (2 atoms, 6 steps): 10 s (2,880 k-points) and 13 s (6,656 k-points) on 4 vCPUs (Intel Xeon).", "RPBE single point with band energies (2 atoms, 1,296 k-points, bands at 559 k-points): 4 s on 4 vCPUs (Intel Xeon).", "Together these used 6.8 vCPU-minutes."]}}